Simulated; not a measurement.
{"formula": "Ni5MnO4(BO3)2", "space_group": "Pmc2_1", "property": "relaxed structure and formation energy", "method": {"name": "r²SCAN+U (U = 2.4 eV on Ni and 1.7 eV on Mn)", "program": "dft", "known_error": "On oxides and halides with a U in our tests, it missed measured formation enthalpies by 0.03 eV per atom and volumes by 1% on average. Its competing phases and elements may have used any of our builds. Put on one zero, their energies agreed within 0.13 meV per atom in nine of ten, but about one magnetic run in fifty ended in another state."}, "notes": ["A learned potential took the relaxation's first steps, and DFT finished it. No distortion of lower symmetry was looked for, except any that an order of spins or orbitals brings, so the crystal may be unstable against one.", "The hull is built from a list of measured and predicted phases of these elements, in the same method. Most of those were relaxed by a learned potential and then loosely by DFT, which in a few left the potential's cell as it was.", "The energies of the metals with a U, and of O₂, F₂ and Cl₂, each have a shift that is fitted to measured formation enthalpies.", "The states at the Fermi level are averaged over about 0.1 eV.", "A label such as Ni1 counts that element's sites, in the structure's order.", "The formation energy is relative to Ni's fitted energy, Mn's fitted energy, α-rhombohedral B and O₂'s fitted energy.", "Our list of phases has no other structure of this formula, so none was compared.", "The relaxed crystal is itself among the listed phases, one from the Materials Project.", "r²SCAN+U can choose the wrong magnetic order, or give one to a crystal that really has none."], "caution": "Some of these results are doubtful; see the notes after them.", "structure": {"cell": {"a": 2.959, "b": 9.141, "c": 12.315}, "sites": [["Ni", "2a", 0, 0.2441, 0], ["Ni", "2a", 0, 0.2456, 0.2782], ["Ni", "2a", 0, 0.2477, 0.5613], ["Ni", "2b", 0.5, 0.0093, 0.1656], ["Ni", "2b", 0.5, 0.2451, 0.779], ["Mn", "2b", 0.5, 0.4911, 0.3946], ["B", "2b", 0.5, 0.0265, 0.419], ["B", "2b", 0.5, 0.4761, 0.1412], ["O", "2a", 0, 0.1349, 0.7013], ["O", "2a", 0, 0.141, 0.137], ["O", "2a", 0, 0.3621, 0.4228], ["O", "2a", 0, 0.3702, 0.8591], ["O", "2b", 0.5, 0.1016, 0.3224], ["O", "2b", 0.5, 0.1009, 0.5158], ["O", "2b", 0.5, 0.1255, 0.9198], ["O", "2b", 0.5, 0.3741, 0.6398], ["O", "2b", 0.5, 0.399, 0.0446], ["O", "2b", 0.5, 0.3991, 0.2375]], "relaxed_in": "r²SCAN+U (U = 2.4 eV on Ni and 1.7 eV on Mn)", "before_relaxation": {"source": "a calculated one from the Materials Project", "space_group": "Pmc2_1", "cell": {"a": 3.009, "b": 9.226, "c": 12.411}, "sites": [["Ni", "2a", 0, 0.2449, 0], ["Ni", "2a", 0, 0.2451, 0.2785], ["Ni", "2a", 0, 0.2465, 0.5618], ["Ni", "2b", 0.5, 0.0097, 0.1661], ["Ni", "2b", 0.5, 0.2449, 0.7786], ["Mn", "2b", 0.5, 0.4911, 0.3934], ["B", "2b", 0.5, 0.0264, 0.4198], ["B", "2b", 0.5, 0.4764, 0.1402], ["O", "2a", 0, 0.1361, 0.7025], ["O", "2a", 0, 0.1418, 0.1373], ["O", "2a", 0, 0.3605, 0.4228], ["O", "2a", 0, 0.3694, 0.8585], ["O", "2b", 0.5, 0.1011, 0.3232], ["O", "2b", 0.5, 0.1007, 0.5164], ["O", "2b", 0.5, 0.1255, 0.9208], ["O", "2b", 0.5, 0.3746, 0.6387], ["O", "2b", 0.5, 0.3986, 0.0438], ["O", "2b", 0.5, 0.3986, 0.2367]]}}, "values": {"formation_energy_eV_per_atom": -1.756, "energy_above_hull_meV_per_atom": 3, "band_gap_eV": 0.0, "states_at_fermi_level_per_eV_per_atom": 0.19, "unenhanced_sommerfeld_coefficient_mJ_per_K2_per_mol_of_atoms": 0.45, "density_g_per_cm3": 5.28, "volume_Å3_per_atom": 9.25, "magnetic_order": "ferrimagnetic", "kind_of_order_is_decided_in_this_method": false, "net_moment_μB_per_formula_unit": 5.0, "dimensions_of_bonding": 3, "is_polar": true, "nearest_neighbours_Å": {"B–O": 1.37, "Mn–O": 1.92, "Ni–O": 1.93}, "neighbours": {"Ni1, Ni2 and Ni3": "6 O at 1.93 to 2.12 Å [NiO₆ octahedron, angles 81 to 99°]", "Ni4": "6 O at 1.94 to 2.11 Å and 1 Ni at 2.71 Å [NiO₆ octahedron, angles 83 to 99°]", "Ni5": "6 O at 2.03 to 2.11 Å and 1 Ni at 2.71 Å [NiO₆ octahedron, angles 84 to 98°]", "Mn": "6 O at 1.92 to 2.11 Å [MnO₆ octahedron, angles 82 to 101°]", "B1 and B2": "3 O at 1.37 to 1.39 Å", "O1": "5 Ni (1 at 2.01 and 4 at 2.03 Å)", "O2": "4 Ni (1 at 1.93, 2 at 1.94 and 1 at 1.99 Å)", "O3": "2 Mn at 1.92 Å and 2 Ni at 2.00 and 2.07 Å", "O4": "2 Mn at 2.00 Å and 3 Ni (1 at 2.08 and 2 at 2.11 Å)", "O5, O6, O7 and O8": "1 B at 1.37 to 1.39 Å and 3 Ni at 2.05 to 2.11 Å", "O9 and O10": "1 B at 1.38 Å, 1 Mn at 2.10 to 2.11 Å and 2 Ni at 2.10 to 2.12 Å"}, "shortest_distances_of_other_pairs_Å": {"Ni–Mn": 2.8, "Mn–Mn": 2.96}, "lowest_mixture_of_other_formulas": [{"formula": "Ni3(BO3)2", "space_group": "Pnnm", "share_of_atoms": 0.611, "formation_energy_eV_per_atom": -1.901, "structure_is_from": "the Materials Project"}, {"formula": "NiMnO3", "space_group": "R-3", "share_of_atoms": 0.278, "formation_energy_eV_per_atom": -1.655, "structure_is_from": "the Materials Project"}, {"formula": "NiO", "space_group": "Fm-3m", "share_of_atoms": 0.111, "formation_energy_eV_per_atom": -1.234, "structure_is_from": "the Materials Project"}], "energy_above_that_mixture_meV_per_atom": 3}, "notes_on_the_results": {"notes": ["Through its 6 O, each Ni shares edges with 4 to 7 Ni and 0 to 2 Mn, and corners with 1 to 4 Ni (Ni–O–Ni 117 to 163°), 0 to 2 Mn and 2 to 4 B. Through its 6 O, Mn shares edges with 5 Ni and 2 Mn, and corners with 4 Ni and 2 B. Through its 3 O, B1 shares corners with 9 Ni. Through its 3 O, B2 shares corners with 7 Ni and 2 Mn.", "The magnetic order is undecided, since the lowest states are too close to rank with confidence.", "Occupations of the d shells' natural orbitals, out of 1 for each spin, with U = 1.7 eV on Mn and 2.4 eV on Ni: Ni1, majority 1.00 × 3, 0.99, 0.98 and minority 1.00 × 2, 0.99, 0.17, 0.12; Ni2, majority 1.00 × 4, 0.99 and minority 1.00, 0.99 × 2, 0.16, 0.13; Ni3, majority 1.00 × 4, 0.99 and minority 1.00, 0.99 × 2, 0.16, 0.12; Ni4, majority 1.00 × 3, 0.99, 0.84 and minority 1.00 × 3, 0.22, 0.16. Other sites are left out.", "The electrons with a U may settle in several states, and this is the lowest that a search found in this cell.", "Its Fermi level lies about 1.7 eV below a gap of about 0.7 eV, with 4 holes between them for every 36 atoms.", "The crystal comes out as a metal with its U, which suits insulators: a U favours moments, and an order of charges or orbitals that would open a gap can be missed."]}, "run_times": {"relaxation_and_ground_state": ["The learned potential PET-OMat, first guess at the structure, which DFT may not use (36 atoms): 11 s on 4 vCPUs (AMD EPYC).", "r²SCAN+U single point, 3 runs (36 atoms, spin-polarised): from 49 s (28 k-points) to 6.4 min (288 k-points) on 4 vCPUs, summing to 8.5 min.", "r²SCAN+U single point (36 atoms, 264 k-points, spin-polarised): 3.0 min on 16 vCPUs (Intel Xeon).", "r²SCAN+U search for the lowest filling of the orbitals, 2 runs (36 atoms, 10 k-points, spin-polarised, light settings): 79 s to 5.2 min each on 4 vCPUs (AMD EPYC).", "r²SCAN+U relaxation (36 atoms, 108 k-points, spin-polarised, 6 steps): 8 s on one H100 GPU.", "r²SCAN+U single point, 60 runs (spin-polarised): from 23 s (36 atoms, 84 k-points, light settings) to 4.7 min (72 atoms, 144 k-points) on 16 vCPUs (AMD EPYC), summing to 68 min.", "r²SCAN+U single point, 2 runs (36 atoms, 20 k-points, spin-polarised, light settings): 34 to 45 s each on 4 vCPUs (AMD EPYC).", "r²SCAN+U relaxation, 3 runs (spin-polarised): from 88 s (36 atoms, 108 k-points, 7 steps) to 5.0 min (72 atoms, 81 k-points, 7 steps) on 16 vCPUs (AMD EPYC), summing to 8.8 min.", "r²SCAN+U single point with band energies, 2 runs (36 atoms, 288 k-points, spin-polarised): 2.1 min (bands at 29 k-points) and 3.0 min (bands at 147 k-points) on 16 vCPUs (AMD EPYC).", "Together these used 24 vCPU-hours and 8 s of an H100."]}}